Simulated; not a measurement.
{"formula": "TaRhCu", "space_group": "Ama2", "property": "optical response and colour of a metal", "method": {"name": "r²SCAN", "program": "dft", "known_error": "In our tests on 21 metals, its reflectance near 633 nm missed the measured one by 4 percentage points in the median, but by 19 to 28 in copper, TiN and AuAl₂, and in an earlier test by 38 in VN."}, "notes": ["The spectrum is that of independent particles, without local fields or spin–orbit coupling. The free electrons' damping isn't calculated, but taken as 0.1 eV. The transitions between bands are smeared by 0.1 eV, and their lifetimes, which would smooth peaks and dips, are left out.", "A reflectance is a flat surface's at normal incidence, and the colour is that of its mirror reflection in daylight. They and ε are means over polarisations. The film is free-standing and has that mean ε, and the sunlight is AM1.5G. The sphere is far smaller than the wavelength, and a value for a range is a mean over photon energy. The dip is the lowest clear local minimum from 390 to 750 nm, and its place is only rough.", "r²SCAN puts the filled d bands of Cu too high, so any transitions from them begin too low, in a true metal by some tenths of an eV.", "The lowest plasmon is taken as the first energy at which ε₁ rises through zero with an ε₂ under 2, or under 5 if that zero is sharp. The strongest peak of energy loss can lie far higher. Over 8 eV ε₁ often grazes zero, so the plasmon can be many eV wide, and another zero could have counted. Its energy hasn't been tested against measurement."], "values": {"unscreened_plasma_energy_of_free_electrons_eV": 2.72, "least_unscreened_plasma_energy_over_polarisations_eV": 2.43, "polarisation_of_plasmon_and_onset": "along b", "lowest_plasmon_eV": 12.43, "interband_onset_eV": null, "reflectance_percent": {"450 nm": 53, "550 nm": 48, "633 nm": 49, "650 nm": 49}, "permittivity_at_633_nm": {"ε1": 16, "ε2": 20}, "dip_in_reflectance": {"wavelength_nm": 740, "reflectance_percent": 45}, "interband_ε2": {"0.5 eV": 39, "0.75 eV": 36, "1 eV": 30, "1.25 eV": 24, "1.5 eV": 19, "2 eV": 20, "3 eV": 24, "5 eV": 13}, "colour_CIELAB": {"L*": 75, "a*": 2, "b*": -4, "C*": 4}, "sunlight_absorbed_by_an_opaque_piece_percent": 48, "daylight_through_a_10_nm_film_percent": 21, "width_of_hyperbolic_range_eV": 0.0, "absorption_of_a_small_sphere_in_water_um2_per_um3": {"400 to 700 nm": 7.7, "700 to 1350 nm": 4.5}, "mean_interband_ε2_from_800_to_2500_nm": 29}, "structure": {"cell": {"a": 4.612, "b": 4.657, "c": 8.113}, "sites": [["Ta", "4b", 0.25, 0.2246, 0], ["Rh", "4b", 0.25, 0.2134, 0.3396], ["Cu", "4b", 0.25, 0.2195, 0.6712]], "relaxed_in": "r²SCAN", "starting_structure": "a calculated one from the Alexandria database"}, "ground_state": {"method": "r²SCAN", "program": "dft", "energy_above_hull_meV_per_atom": 38, "magnetic_order": "none"}, "notes_on_the_results": {"notes": ["The free electrons' plasma energy is 2.72 eV (2.8 along a, 2.9 along b and 2.4 along c). The plasmon is given for light polarised along b, where the crystal conducts best. That polarisation's ε₁ first rises through zero at 0.36 eV, but with an ε₂ of 67 that is too damped to count as a plasmon. The lowest zero that is sharp, or has little loss, is the plasmon at 12.43 eV.", "Up to 8 eV, the mean ε₂ of the transitions between bands has a local peak of 25 at 2.7 eV. For light polarised along b, the ε₂ of the transitions between bands is already over 1 at 0.3 eV, the lowest energy that is looked at, so no onset is given. A clear window, in which it stays under 1 just above the plasmon, is looked for only where the plasmon lies under 5 eV.", "Between 0.5 and 5 eV, a small sphere of it in water absorbs with its most prominent peak at 1.56 eV, where its cross-section for each volume is 5.8 μm² per μm³ and ε is 8.8 + 15i for the polarisation that absorbs most. By 5 eV that cross-section has risen further, to 39. The sphere's plasmon needs ε₁ near −3.5 and a small ε₂.", "From 0.32 eV to 0.41 eV, ε₁ is negative for one polarisation and positive for another, and that is the widest of several such stretches. But to count as hyperbolic it has to be larger in size than ε₂ in both, and no such range is 0.05 eV wide. Within that stretch it comes nearest at 0.35 eV, where ε is −15 + 59i along a, −0.89 + 67i along b and 8.9 + 34i along c."]}, "run_times": {"this_property": ["r²SCAN single point with independent-particle optics (6 atoms, 672 k-points, 336-point k-mesh for the optics, 98 bands, k·p interpolation between the k-points): 43 s on 4 vCPUs (AMD EPYC)."]}}